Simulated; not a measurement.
{"formula": "NiFe2S4", "space_group": "Fd-3m", "property": "magnetic moments under pressure", "method": {"name": "r²SCAN, from cells of slightly less and more volume with the shape and atoms relaxed, at 0 K", "program": "dft", "known_error": "In our tests of r²SCAN on three strongly magnetic metals, the net moment's fall with pressure was within 12% of the measured one in two of them, but three times too small in YFe₂, and in 29 crystals whose d ln m/d ln V was 1 or more, another meta-GGA found no magnetic order in half, and typically differed by a factor of two in the rest."}, "notes": ["The remaining notes are on the crystal's structure and ground state.", "Without a U, r²SCAN can turn an insulating sulfide or selenide with moments into a metal, as r²SCAN did GaV₄S₈ in our tests, though most such metals had no gap in HSE06 either.", "r²SCAN can give a metal moments that are too large, or that the real one lacks, and can choose the wrong order."], "caution": "The crystal's structure or ground state is in some doubt; see the notes after the results.", "structure": {"origin_choice": 2, "cell": {"a": 9.416}, "sites": [["Ni", "8a", 0.125, 0.125, 0.125], ["Fe", "16d", 0.5, 0.5, 0.5], ["S", "32e", 0.2565, 0.2565, 0.2565]], "relaxed_in": "r²SCAN", "starting_structure": "a guess, made by putting other elements into another crystal's structure, and relaxing or resizing it with learned potentials"}, "values": {"log_moment_slope_with_log_volume": 2.14, "hydrostatic_bulk_modulus_GPa": 109}, "ground_state": {"method": "r²SCAN", "program": "dft", "energy_above_hull_meV_per_atom": 67, "magnetic_order": "antiferromagnetic"}, "notes_on_the_results": {"notes": ["With 2% less and more volume (steps of 0.02 in ln V), and the shape and atoms relaxed, in the same magnetic order, the pressure changes by +2.31 and −2.03 GPa, which is a bulk modulus of 109 GPa.", "The integral of the spin density's size, which is 0.62 μB per atom, changes by −4.00% when squeezed and by +4.54% when stretched, so d ln m/d ln V is 2.14.", "The remaining notes are on the crystal's structure and ground state.", "In its magnetic order, a distortion shifts atoms by up to 0.08 Å, which is averaged out in the structure that is given."]}, "run_times": {"this_property": ["r²SCAN relaxation in a fixed cell, 7 runs (28 atoms, 216 k-points, spin-polarised): from 55 s (2 steps) to 2.6 min (4 steps) on 16 vCPUs, summing to 11 min."]}}